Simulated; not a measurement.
{"formula": "AgScP2S6", "space_group": "P-31c", "property": "band gap under pressure", "method": {"name": "r²SCAN+rVV10, from cells of slightly less and more volume with the shape and atoms relaxed, at 0 K", "program": "dft", "known_error": "In our tests of r²SCAN on nine mostly stiff crystals without moments, the gap's dE/d ln V was on average 1.0 eV from the measured one and its dE/dP 7 meV per GPa, though a soft crystal's error per GPa can be many times that."}, "notes": ["Its molecules, chains or layers are only weakly bound to one another, so the modulus, and any slope per GPa, is rough.", "The remaining notes are on the crystal's structure and ground state.", "r²SCAN+rVV10 puts Cu's and Ag's filled d levels too high, so such a compound's gap is typically 0.6 to 1.1 eV too narrow, and can close."], "values": {"gap_slope_with_pressure_meV_per_GPa": -61.6, "gap_slope_with_log_volume_eV": 1.54, "least_direct_gap_slope_with_log_volume_eV": 1.21, "hydrostatic_bulk_modulus_GPa": 25.1}, "structure": {"cell": {"a": 6.163, "c": 12.914}, "sites": [["Ag", "2c", "1/3", "2/3", 0.25], ["Sc", "2a", 0, 0, 0.25], ["P", "4f", "1/3", "2/3", 0.6644], ["S", "12i", 0.0303, 0.3383, 0.6209]], "relaxed_in": "r²SCAN+rVV10", "starting_structure": "a measured one from the Crystallography Open Database"}, "ground_state": {"method": "r²SCAN+rVV10", "program": "dft", "energy_above_hull_meV_per_atom": 0, "band_gap_eV": 2.15, "magnetic_order": "none"}, "notes_on_the_results": {"notes": ["With 2% less and more volume (steps of 0.02 in ln V), and the shape and atoms relaxed, the pressure changes by +0.56 and −0.44 GPa, which is a bulk modulus of 25.1 GPa. Each 1% of volume changes a by 0.13% and c by 0.73%.", "The r²SCAN+rVV10 gap changes by −31 meV when squeezed and by +31 meV when stretched, so dE/d ln V is 1.54 eV and dE/dP is −61.6 meV per GPa.", "The least direct gap changes by −24 meV when squeezed and by +24 meV when stretched, so its dE/d ln V is 1.21 eV and its dE/dP is −48.2 meV per GPa."]}, "run_times": {"this_property": ["r²SCAN+rVV10 relaxation in a fixed cell, 5 runs (20 atoms, 108 k-points): from 7 s (1 step) to 19 s (5 steps) on 16 vCPUs (AMD EPYC), summing to 63 s.", "r²SCAN+rVV10 single point with band energies, 3 runs (20 atoms, 32 k-points): from 7 s (bands at 35 k-points) to 8 s (bands at 34 k-points) on 16 vCPUs, summing to 22 s.", "Together these used 23 vCPU-minutes."]}}